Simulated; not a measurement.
{"film": "W", "face": "W(110)", "precursor": "W(CH3)6", "co_reactants": ["NH3"], "about": "A calculated cycle of thermal atomic layer deposition (ALD), in growth on one face of the film itself, so it says nothing of nucleation on another material. Its values are calculated, and use a measurement only where they say so. The precursor and the process may never have been tried, and volatility wasn't calculated. * marks an adsorbed species, (g) a gas and (s) a solid. Formulas show which atoms are joined, and no multiple bonds.", "caveat": "In rev-vdW-DF2's tests of this slab with Cl, CO and an adatom, a finer k-mesh than the energies' moved an energy of adsorption by up to 0.04 eV (2.1%), a wider cell (where the site was the same) by 0.010 eV (0.5%), and more held layers by 0.02 eV (0.8%), where the percentages are of those energies' mean size.", "series": ["Thermal ALD on W(110) with NH3, in which the metal's precursor changes", "Thermal ALD on W(110) from W(CH3)6, in which the co-reactant changes", "Thermal ALD from W(CH3)6 and NH3, in which the film or its face changes"], "conditions": "W(CH3)6 at 10 Pa for 2 s, then NH3 at 100 Pa for 10 s, each followed by 5 s in vacuum.", "method": {"slab": "The slab was cut from the crystal at rev-vdW-DF2's lattice (a = 3.172 Å), and is 6.7 Å thick, with its lowest 50% of atoms held.", "dft": "Plane-wave PAW DFT in our DFT code. Each adsorbed fragment and each step was calculated alone on a slab about 11 to 14 Å wide. Learned potentials proposed poses and paths, and rev-vdW-DF2 gave the structures and the adsorbates' harmonic vibrations. r²SCAN+rVV10, optB88-vdW and RPBE are single points on those. optB88-vdW is close kin to rev-vdW-DF2, so their agreement shows little. RPBE has no dispersion, and can leave a molecule unbound on those structures, which acts as a false barrier to its landing, so its kinetics means little for bulky precursors.", "network": "The steps were listed by rule: the loss of each ligand, the scissions of small fragments, chosen transfers of H and of ligands, and the ways to volatile products. A step outside that list may be faster. A metal complex or silane that any of our cycles doses is taken only in the pose in which it lands, even where a step makes it on the face. Some have a form that is lower by 0.2 to about 2 eV, so such a step can be far too slow. No step here joins C* to C2*, which can matter. ", "rates": "Harmonic transition-state theory, on the adsorbates' own modes less a saddle's lowest, with those under 50 cm⁻¹ raised to that, and ideal gases with their full entropy. There's no tunnelling, and equivalent paths count once. Diffusion and a molecule's landing in its adsorbed state are assumed to have no barrier. An atom joins or leaves a solid, with no barrier, as a bare adatom. On a flat face a lone one usually lies well above the solid, so the last ligand may leave more easily at a real step or island. A metal atom can also do so with one of the face's O, as at a kink, and in a further run with one halogen. Either can give etching, which may or may not be real. Where DFT's layers of a compound film's own elements, or of Al or Zn, gather into islands, atoms also pass straight between those and the solids, which can speed etching as well as growth, though a step's values are a lone adatom's. Other atoms first have to leave theirs.", "simulation": "Our own mean-field rate equations, with 15 sites a nm² and nothing fitted to measurements, ran from the clean face for up to 100 cycles. Residues can go on building up for thousands, so even a growth that isn't marked as still changing may later fall, or stop. By-products never return, one with a metal, Si or B but no C or H leaves no faster than its vapour pressure in that functional allows (where it isn't also a reactant, and the calculated solids and 100 Pa of O2 can make it up; RPBE's is often many powers of ten above the others', and can give false etching), and the face keeps its structure. In a cycle, residues stay on top and block the face, and a solid that their chemical potentials favour is only noted. The precursor was also run by itself, on the steps that all its cycles on this face share, and once more with its metal's carbides, nitrides, oxides and phosphides free to grow and one atomic layer of the film within reach. Any carbon of its own can also become graphite, with no barrier, in a third such run, and in no other. In those three its own O, and its N except on a nitride, are crowded as its other fragments are. No other solid has a surface of its own, so the model can miss the growth of an oxide that ends a real window. The cycles ended sooner only where they repeated exactly, or were very slow to integrate. Any others are marked as still changing if their deposit varied by over 5% plus 0.005 atoms a nm² in the last 30, unless they swing. A swing's mean can depend on the time steps. Bare foreign adatoms that are under 1e-20 a site name no solid, unless the face also holds islands of them, or bare carbon chains.", "crowding": "A fragment's binding weakens as in DFT's layers of it, or of one with the same two or more atoms other than H, and steeply beyond the densest, which a small cell can make too sharp for a large ligand. Any other, and NH3, is raised by the layer's spreading pressure times its van der Waals footprint, and if it's volatile by at most its binding. Any attraction in DFT's layers is left out, unless single atoms gather into islands. A gas with a calculated vapour pressure counts as volatile above 1e-4 Pa, a sharp switch that can itself start or stop the growth. Only this cycle's own layers lend their curves, so another cycle on this face may crowd the same fragment differently. A molecule that may lie on top of the layer takes almost no room, so one that evaporates slowly can pile up past a layer. A metal complex's saddle is raised as its reactants are, and any other by the mean of its two sides. There are no hydrogen bonds between unlike species, so NH3 and H2O are hindered too much. In 5678 of our rev-vdW-DF2 calculations of a fragment or a saddle in a layer of another, made after this rule was chosen, the mean rise was 0.52 eV, and 0.80 eV by this rule, whose mean error was 0.50 eV (77% of the rises' mean size). 40% of those layers were of O, CO, Cl or F, and 75% on pure metals. A full layer can jam, since a step's products need their whole size in it, which can give a false lack of growth. Growth can be very sensitive to those sizes: making one residue 7% smaller cut one cycle's a hundredfold, and giving fragments that differ only in H their own sizes, in place of one, moved some onsets by over 200 K, in several functionals alike. The model also assumes that H crowds only H, that bare metal atoms crowd only each other, that a co-reactant's own O, N, halogen, Si, B, Al or Zn species crowd only each other (but for O beside a halide or oxide precursor), and that all the rest crowd each other. In DFT's layers those groups do crowd each other. The assumption stands in for a real layer's defects and for reactions on top of it, so the groups' amounts can add up to more than a real face holds. One further run has a single group."}, "checks_against_measurements": ["This model missed our pass mark against published processes (70% of each outcome right, and temperatures within 50 K, better than guessing their median and 75% in order). So did an earlier version, whose cases guided its changes. It ran at its own doses, on flat faces, and is fitted to no case, but wasn't built blind to any. Growth counted, self-limited or not, at any temperature that the paper tried, unless one foreign solid stayed favoured. The figures are rev-vdW-DF2's. Its new cases are too few for a pass. Of 6 processes that grew the metal, it grew it in 3, but all of those are just old cases with one more dose. In 6 that grew an oxide or a nitride, it grew no metal, but nothing else either. For 7 precursors, its temperatures of decomposition were a mean 219 K from the published ones (42% of the absolute temperature; +162 K with its sign), or 120 K (23%; +40 K) if their carbon can become graphite, against 85 K for guessing their median. Many of the published ones are only upper bounds, and one is disputed. On the old cases, which are no test of the changes, it grew the metal in 19 of the 24 that did (RPBE in 4, and rev-vdW-DF2 in 2 if every adsorbate crowds every other), and wrongly in 3 of the 11 that didn't. It was off by 78 K (16%; +58 K) in 18 lowest reported temperatures of growth, against 47 K for guessing, and by 267 K (50%; +255 K) in 8 of decomposition, or 126 K (24%; +37 K) with graphite, against 86 K. Temperatures outside 50 to 650 °C count as those ends, and without graphite 9 of the 15 precursors didn't decompose below 650 °C. Most of the processes that grew the metal burn the ligands of Ru, Rh or Ir, and none confirms the model's growth from a chloride, or of a silicide or an aluminide.", "The model also missed our pass mark on published processes for Co, Cu, Ni, Pt, W and four nitrides, with no silicide or aluminide among them. They were listed beforehand, but the model was then changed after runs on closely related cycles, and a few weren't calculated. In rev-vdW-DF2 it grew the metal in 13 of 15 that did (7 if every adsorbate crowds every other, and 4 in RPBE), though two of those were only a Cu precursor's own decomposition. The count stayed at 13 until more of nitrogen's steps were added, which made it 14, but that came after these results had been seen, so the gain is no test. It grew the metal in just 2 of 12 more that had been set aside as poorer tests. It grew a conducting nitride in 2 of 10 that did, and only from 450 °C. Of 28 that gave an oxide, another nitride or nothing, it wrongly grew the conductor in 11 (4 with that crowding), and nothing in 14. With O₂ or O₃ as the only co-reactant, all 12 processes of Co, Cu, Ni and W really gave oxides, but it gave the metal in 7. It was off by a mean 122 K (23% of the absolute temperature; +89 K with its sign) in 11 lowest reported temperatures of growth, most of all on the nitrides, against 79 K for guessing their median. In 11 temperatures of decomposition, many only bounds and none on Cu or Ni, it was off by 264 K (51%; +264 K), or 135 K (26%; +84 K) with graphite, against 66 K. Those figures count as 650 °C the 2 that didn't grow below that, and the 7 that didn't decompose (1 with graphite).", "Against the tabulated enthalpies of 26 whole reactions of 12 precursors (halides, carbonyls and RuO₄), for each molecule of precursor, the mean absolute error was 1.57 eV (47% of the mean size) in rev-vdW-DF2, 1.59 (47%) in r²SCAN+rVV10, 1.94 (57%) in optB88-vdW and 1.76 (52%) in RPBE. Every one was too far uphill in every method, so the methods' spread doesn't show this error. VASP repeated three of them in all but RPBE, and was a further 0.05 to 0.36 eV uphill (2% to 13% of the error). In rev-vdW-DF2, 93 differences between them of over 0.3 eV (5.1 on average) were 15% off, and 95% had the right sign. So rev-vdW-DF2 missed our pass mark (0.5 eV and 15%). For 3 that burn two precursors' ligands, the mean absolute error was 5.53 eV (8.9% of the mean size) in rev-vdW-DF2, 4.46 (7.1%) in r²SCAN+rVV10, 5.67 (9.1%) in optB88-vdW and 4.88 (7.8%) in RPBE. So rev-vdW-DF2 missed our pass mark (the same).", "Against 15 barriers of small molecules on Ru, Rh, Ir and NiAl, derived from measurements (three are those of functionals that match molecular beams, one of them RPBE), the mean absolute error was 0.41 eV (46% of the mean size) in rev-vdW-DF2, 0.50 (55%) in r²SCAN+rVV10, 0.35 (39%) in optB88-vdW and 0.16 (18%) in RPBE. On average rev-vdW-DF2 put the 7 from the gas 0.56 eV (77%) too low, the 5 splittings on the surface 0.29 eV (31%) too low and the 3 recombinations 0.28 eV (22%) too high. In rev-vdW-DF2, 29 differences between them of over 0.2 eV (0.87 on average) were 58% off, and 86% had the right sign. So rev-vdW-DF2 missed our pass mark (0.2 eV and 25%, with differences under 50% off and 85% right in sign). RPBE met it. Trends between faces are barely tested. No measured case had a halogen, a precursor or a large ligand, or was on Mo or a silicide.", "Against 9 binding energies of H, O and small molecules on Ru, Rh and Ir, derived from measurements, the mean absolute error was 0.33 eV (29% of the mean size) in rev-vdW-DF2, 0.49 (43%) in r²SCAN+rVV10, 0.33 (29%) in optB88-vdW and 0.29 (25%) in RPBE. In rev-vdW-DF2, all of them were too strong. RPBE's error is mostly that of NH₃ and two alkanes, which it binds too weakly or not at all. In rev-vdW-DF2, 7 differences between them of over 0.2 eV (0.61 on average) were 25% off, and 100% had the right sign. So rev-vdW-DF2 missed our pass mark (0.2 eV and 25%, with differences under 50% off and 85% right in sign). Trends between faces are barely tested. No measured case had a halogen, a precursor or a large ligand, or was on Mo or a compound."], "this_network": {"fragments": 39, "steps": {"with a saddle": 58, "with no saddle on their lowest proposed path": 1, "with an estimated top": 3}, "layers": 11}, "how_steps_are_given": "Each functional's list is the reaction energy and the barrier (electronic, in eV), and log10 of the rate constant per second at 200, 300 and 400 °C. All are for the bare face, and count from reactants that lie apart, so crowding changes them. A rate is the constant times each reactant's coverage, and a landing's is for one site at its dose's pressure. The bonds and the prefactor are rev-vdW-DF2's, and the prefactor goes with the electronic barrier at 300 °C. The lists of fastest steps rank only scissions, chosen transfers and desorption, and not additions or most other reverse steps, which may be faster.", "cycle": {"simulation": "rev-vdW-DF2's at 400 °C", "outcome": "no growth of W, with solid WC favoured", "route": "A closed route for one unit of film, which doesn't run at any useful rate. It's pieced together from the commonest steps in any of that simulation's cycles, with a preference for taking up a co-reactant and for ordinary by-products.", "net": {"reaction": "W(CH3)6(g) + NH3(g) → W(s) + HCN(g) + 5 CH4(g)", "electronic energy, and free energy at 200, 300 and 400 °C with each gas at 1 bar, in eV": {"rev-vdW-DF2": [-4.03, -6.64, -7.15, -7.65], "r²SCAN+rVV10": [-3.91, -6.53, -7.04, -7.53], "optB88-vdW": [-3.91, -6.52, -7.03, -7.52], "RPBE": [-4.61, -7.22, -7.73, -8.23]}, "agreement": "The functionals agree on the sign at 300 °C, where they differ by up to 0.70 eV, or 10% of its mean size.", "by_other_methods": {"about": "Enthalpy at 298 K, partly from measurement. The gases and the solid's free atoms are in each method, in Gaussians, with rev-vdW-DF2's vibrations. The atoms condense by their elements' measured enthalpies of sublimation (CRC Handbook, 2000), and a compound forms from its elements in rev-vdW-DF2. It has no spin–orbit coupling, whose lowering of a heavy atom would put deposition further downhill. No rate or simulation uses it. Against the tabulated enthalpies of 12 reductions of gaseous halides and oxides by H₂, the mean absolute error was 0.46 eV (20% of the mean size) in ωB97M-V, 0.55 (23%) in ωB97M(2) and 0.35 (15%) in CCSD(T). So ωB97M-V missed our pass mark (0.5 eV and 15%). On the 26 reactions by which the slabs' methods were checked, the mean absolute error was 0.72 eV (21% of the mean size) in ωB97M-V, 0.85 (25%) in ωB97M(2) and 0.32 (9.4%) in CCSD(T). On the 3 that burn ligands, the mean absolute error was 1.68 eV (2.7% of the mean size) in ωB97M-V, 1.68 (2.7%) in ωB97M(2) and 0.32 (2.1%) in CCSD(T) (on the 1 that gave a value). No scored case had Rh or Ir.", "enthalpy_at_25_°C_eV": {"CCSD(T)": -4.76, "ωB97M-V": -4.81, "ωB97M(2)": -4.44}}}, "doses": [{"dose": "W(CH3)6", "sum": "W(CH3)6(g) + 2 H* → W(s) + 5 CH4(g) + 1/2 C2*", "steps": [{"step": "W(CH3)6(g) → W(CH3)6*", "rev-vdW-DF2": [-0.84, 0.0, 3.7, 3.6, 3.6], "r²SCAN+rVV10": [-1.05, 0.0, 3.7, 3.6, 3.6], "optB88-vdW": [-0.88, 0.0, 3.7, 3.6, 3.6], "RPBE": [0.32, 0.32, -3.2, -2.5, -2.0]}, {"step": "W(CH3)6* + H* → W(CH3)5* + CH4*", "note": "Its top isn't a converged saddle, but is held where a learned potential's was. In DFT further bonds parted beyond its top.", "rev-vdW-DF2": [-3.4, 0.3, 9.3, 9.8, 10.2], "r²SCAN+rVV10": [-3.56, 0.31, 9.2, 9.7, 10.1], "optB88-vdW": [-3.08, 0.32, 9.1, 9.7, 10.1], "RPBE": [-2.66, 0.39, 8.3, 9.0, 9.5], "log10_prefactor": 12.5}, {"step": "W(CH3)5* → W(CH3)4* + CH3*", "note": "Its lowest proposed path had no saddle. Any further barrier is the height of a pose on that path over the lowest one.", "rev-vdW-DF2": [-0.69, 0.07, 12.4, 12.5, 12.6], "r²SCAN+rVV10": [-0.83, 0.05, 12.6, 12.6, 12.7], "optB88-vdW": [-0.68, 0.04, 12.6, 12.7, 12.7], "RPBE": [-0.68, 0.0, 13.0, 13.0, 13.0], "log10_prefactor": 13.1}, {"step": "W(CH3)4* → W(CH3)3* + CH3*", "rev-vdW-DF2": [-0.65, 0.05, 12.5, 12.6, 12.7], "r²SCAN+rVV10": [-0.73, 0.03, 12.7, 12.8, 12.8], "optB88-vdW": [-0.64, 0.06, 12.5, 12.5, 12.6], "RPBE": [-0.88, 0.04, 12.6, 12.7, 12.7], "bonds_at_the_saddle": "W–C 2.95 Å", "log10_prefactor": 13.0}, {"step": "W(CH3)3* → W(CH3)2* + CH3*", "rev-vdW-DF2": [-0.95, 0.19, 10.7, 11.0, 11.3], "r²SCAN+rVV10": [-1.1, 0.2, 10.6, 10.9, 11.2], "optB88-vdW": [-0.83, 0.18, 10.8, 11.1, 11.4], "RPBE": [-0.74, 0.22, 10.4, 10.8, 11.1], "bonds_at_the_saddle": "W–C 2.71 Å", "log10_prefactor": 12.7}, {"step": "W(CH3)2* → W(CH2)(CH3)* + H*", "rev-vdW-DF2": [-0.2, 0.4, 10.0, 10.6, 11.0], "r²SCAN+rVV10": [-0.32, 0.43, 9.7, 10.3, 10.8], "optB88-vdW": [-0.07, 0.43, 9.7, 10.3, 10.8], "RPBE": [-0.02, 0.44, 9.6, 10.2, 10.7], "bonds_at_the_saddle": "C–H 1.62 Å", "log10_prefactor": 14.1}, {"step": "W(CH2)(CH3)* → W(CH3)* + CH2*", "rev-vdW-DF2": [0.05, 0.59, 8.0, 9.2, 10.0], "r²SCAN+rVV10": [0.03, 0.58, 8.1, 9.3, 10.1], "optB88-vdW": [-0.04, 0.51, 8.9, 9.9, 10.6], "RPBE": [-0.25, 0.35, 10.6, 11.3, 11.8], "bonds_at_the_saddle": "W–C 2.98 Å", "log10_prefactor": 14.4}, {"step": "CH2* → CH* + H*", "rev-vdW-DF2": [-0.88, 0.18, 11.9, 12.1, 12.2], "r²SCAN+rVV10": [-1.08, 0.09, 12.8, 12.9, 12.9], "optB88-vdW": [-0.86, 0.22, 11.4, 11.7, 11.9], "RPBE": [-0.92, 0.15, 12.2, 12.3, 12.5], "bonds_at_the_saddle": "C–H 1.46 Å", "log10_prefactor": 13.7}, {"step": "CH* → C* + H*", "rev-vdW-DF2": [0.11, 1.28, 0.6, 2.8, 4.4], "r²SCAN+rVV10": [0.01, 1.27, 0.7, 2.9, 4.4], "optB88-vdW": [0.17, 1.33, 0.1, 2.3, 4.0], "RPBE": [0.25, 1.32, 0.2, 2.5, 4.1], "bonds_at_the_saddle": "C–H 1.58 Å", "log10_prefactor": 14.1}, {"step": "W(CH3)* + H* → W* + CH4*", "note": "Its top isn't a converged saddle, but is held where a learned potential's was.", "rev-vdW-DF2": [0.5, 0.82, 3.4, 5.0, 6.2], "r²SCAN+rVV10": [0.73, 0.95, 2.1, 3.9, 5.2], "optB88-vdW": [0.44, 0.86, 3.1, 4.8, 5.9], "RPBE": [0.41, 0.88, 2.8, 4.5, 5.7], "log10_prefactor": 12.3}, {"step": "CH3* + H* → CH4*", "times": "3", "rev-vdW-DF2": [0.86, 1.56, -2.5, 0.6, 2.7], "r²SCAN+rVV10": [1.15, 1.82, -5.2, -1.7, 0.7], "optB88-vdW": [0.69, 1.47, -1.5, 1.3, 3.3], "RPBE": [0.42, 1.4, -0.8, 2.0, 3.9], "bonds_at_the_saddle": "C–H 1.50 Å", "log10_prefactor": 14.3}, {"step": "CH4* → CH4(g)", "times": "5", "rev-vdW-DF2": [0.12, 0.12, 11.3, 11.3, 11.3], "r²SCAN+rVV10": [0.15, 0.15, 11.0, 11.0, 11.1], "optB88-vdW": [0.15, 0.15, 10.9, 11.0, 11.0], "RPBE": [-0.07, 0.0, 13.0, 13.0, 12.7], "log10_prefactor": 12.4}, {"step": "2 C* → C2*", "times": "1/2", "rev-vdW-DF2": [-0.17, 1.71, -4.8, -1.7, 0.5], "r²SCAN+rVV10": [-0.07, 1.87, -6.5, -3.1, -0.7], "optB88-vdW": [-0.24, 1.65, -4.1, -1.1, 1.0], "RPBE": [-0.37, 1.5, -2.5, 0.2, 2.2], "bonds_at_the_saddle": "C–C 2.04 Å", "log10_prefactor": 13.4}, {"step": "W* → W(s)", "reaction_energy_eV": {"rev-vdW-DF2": -1.3, "r²SCAN+rVV10": -1.36, "optB88-vdW": -1.22, "RPBE": -1.2}}]}, {"dose": "NH3", "sum": "NH3(g) + 1/2 C2* → HCN(g) + 2 H*", "steps": [{"step": "NH3(g) → NH3*", "rev-vdW-DF2": [-1.21, 0.0, 5.3, 5.2, 5.2], "r²SCAN+rVV10": [-1.33, 0.0, 5.3, 5.2, 5.2], "optB88-vdW": [-1.2, 0.0, 5.3, 5.2, 5.2], "RPBE": [-0.76, 0.0, 5.3, 5.2, 5.2]}, {"step": "C2* → 2 C*", "times": "1/2", "rev-vdW-DF2": [0.17, 1.89, -6.3, -2.8, -0.4], "r²SCAN+rVV10": [0.07, 1.94, -6.9, -3.3, -0.8], "optB88-vdW": [0.24, 1.89, -6.3, -2.8, -0.4], "RPBE": [0.37, 1.86, -6.0, -2.6, -0.2], "bonds_at_the_saddle": "C–C 2.04 Å", "log10_prefactor": 13.8}, {"step": "NH3* + N* → NH2* + NH*", "rev-vdW-DF2": [-0.66, 0.54, 7.7, 8.4, 8.9], "r²SCAN+rVV10": [-0.66, 0.58, 7.2, 8.0, 8.6], "optB88-vdW": [-0.64, 0.56, 7.4, 8.2, 8.7], "RPBE": [-0.48, 0.65, 6.5, 7.4, 8.1], "bonds_at_the_saddle": "N–H 1.23 Å, N–H 1.42 Å", "log10_prefactor": 13.1}, {"step": "NH2* → NH* + H*", "rev-vdW-DF2": [-0.98, 0.58, 9.0, 9.8, 10.3], "r²SCAN+rVV10": [-1.17, 0.51, 9.7, 10.3, 10.8], "optB88-vdW": [-0.92, 0.66, 8.1, 9.0, 9.7], "RPBE": [-0.89, 0.66, 8.2, 9.1, 9.7], "bonds_at_the_saddle": "N–H 1.23 Å", "log10_prefactor": 14.8}, {"step": "NH* → H* + N*", "times": "2", "rev-vdW-DF2": [-0.22, 1.24, 1.7, 3.7, 5.2], "r²SCAN+rVV10": [-0.34, 1.28, 1.3, 3.4, 4.9], "optB88-vdW": [-0.2, 1.29, 1.2, 3.3, 4.8], "RPBE": [-0.24, 1.24, 1.7, 3.7, 5.2], "bonds_at_the_saddle": "N–H 1.36 Å", "log10_prefactor": 14.7}, {"step": "C* + N* → CN*", "rev-vdW-DF2": [0.63, 2.13, -9.4, -5.5, -2.7], "r²SCAN+rVV10": [0.75, 2.32, -11.5, -7.2, -4.2], "optB88-vdW": [0.63, 2.11, -9.2, -5.3, -2.6], "RPBE": [0.54, 2.02, -8.2, -4.5, -1.9], "bonds_at_the_saddle": "C–N 1.85 Å", "log10_prefactor": 13.3}, {"step": "CN* + H* → HCN*", "rev-vdW-DF2": [0.06, 1.25, 0.4, 2.7, 4.3], "r²SCAN+rVV10": [0.16, 1.4, -1.2, 1.3, 3.2], "optB88-vdW": [0.03, 1.25, 0.4, 2.7, 4.3], "RPBE": [0.04, 1.28, 0.0, 2.4, 4.1], "bonds_at_the_saddle": "C–H 1.61 Å", "log10_prefactor": 13.6}, {"step": "HCN* → HCN(g)", "rev-vdW-DF2": [3.62, 3.62, -20.9, -14.3, -9.6], "r²SCAN+rVV10": [4.06, 4.06, -25.6, -18.1, -12.9], "optB88-vdW": [3.44, 3.44, -19.0, -12.7, -8.3], "RPBE": [2.87, 2.87, -12.9, -7.7, -4.0], "log10_prefactor": 17.5}]}]}, "competing_reactions": {"fastest_steps_of_each_reactant_and_ligand": {"W(CH3)6*": [{"step": "W(CH3)6* → W(CH3)5* + CH3*", "rev-vdW-DF2": [-4.26, 0.04, 11.7, 11.7, 11.8], "r²SCAN+rVV10": [-4.71, 0.02, 12.0, 12.0, 12.0], "optB88-vdW": [-3.77, 0.09, 11.2, 11.3, 11.4], "RPBE": [-3.08, 0.17, 10.4, 10.6, 10.8], "bonds_at_the_saddle": "W–C 2.31 Å", "log10_prefactor": 12.1}, {"step": "W(CH3)6* → W(CH2)(CH3)5* + H*", "rev-vdW-DF2": [-3.23, 0.41, 9.3, 9.9, 10.2], "r²SCAN+rVV10": [-3.65, 0.43, 9.1, 9.7, 10.1], "optB88-vdW": [-2.73, 0.47, 8.7, 9.3, 9.8], "RPBE": [-1.92, 0.58, 7.5, 8.3, 9.0], "bonds_at_the_saddle": "C–H 1.49 Å", "log10_prefactor": 13.5}, {"step": "W(CH3)6* + H* → W(CH3)5* + CH4*", "values": "as above"}, {"step": "W(CH3)6* → W(CH3)6(g)", "rev-vdW-DF2": [0.84, 0.84, 7.5, 9.0, 10.0], "r²SCAN+rVV10": [1.05, 1.05, 5.2, 7.1, 8.4], "optB88-vdW": [0.88, 0.88, 7.1, 8.7, 9.7], "RPBE": [-0.32, 0.0, 13.0, 13.1, 13.1], "log10_prefactor": 16.4}], "NH3*": [{"step": "NH3* + N* → NH2* + NH*", "values": "as above"}, {"step": "NH3* → NH2* + H*", "rev-vdW-DF2": [-0.87, 0.86, 4.8, 6.1, 7.0], "r²SCAN+rVV10": [-1.01, 0.85, 4.9, 6.1, 7.0], "optB88-vdW": [-0.84, 0.92, 4.1, 5.5, 6.5], "RPBE": [-0.72, 1.0, 3.3, 4.8, 5.9], "bonds_at_the_saddle": "N–H 1.33 Å", "log10_prefactor": 13.6}, {"step": "NH3* → NH3(g)", "rev-vdW-DF2": [1.21, 1.21, 3.5, 5.5, 6.9], "r²SCAN+rVV10": [1.33, 1.33, 2.2, 4.4, 6.0], "optB88-vdW": [1.2, 1.2, 3.6, 5.6, 7.0], "RPBE": [0.76, 0.76, 8.3, 9.5, 10.3], "log10_prefactor": 16.2}], "CH3*": [{"step": "CH3* → CH2* + H*", "rev-vdW-DF2": [-0.43, 0.58, 8.4, 9.3, 10.0], "r²SCAN+rVV10": [-0.52, 0.62, 8.0, 8.9, 9.6], "optB88-vdW": [-0.39, 0.6, 8.1, 9.1, 9.7], "RPBE": [-0.39, 0.62, 8.0, 9.0, 9.7], "bonds_at_the_saddle": "C–H 1.69 Å", "log10_prefactor": 14.4}, {"step": "CH3* → CH3(g)", "rev-vdW-DF2": [2.71, 2.71, -11.5, -6.5, -3.1], "r²SCAN+rVV10": [2.76, 2.76, -11.9, -6.9, -3.4], "optB88-vdW": [2.58, 2.58, -10.0, -5.3, -2.1], "RPBE": [2.09, 2.09, -4.8, -1.1, 1.5], "log10_prefactor": 17.3}]}, "the_precursor_alone": {"about": "One dose and purge of the precursor on the clean face at 400 °C, in rev-vdW-DF2's simulation.", "gases_given_off_less_taken_up_per_nm2": {"H2(g)": 21, "W(CH3)6(g)": -2.3, "CH4(g)": 0.006}, "left_on_each_nm2": {"C2*": 7.0}, "one_of_its_routes": "W(CH3)6(g) → W(s) + 9 H2(g) + 3 C2*", "steps": [{"step": "W(CH3)6(g) → W(CH3)6*", "values": "as above"}, {"step": "W(CH3)6* → W(CH3)5* + CH3*", "values": "as above"}, {"step": "W(CH3)5* → W(CH3)4* + CH3*", "values": "as above"}, {"step": "W(CH3)4* → W(CH3)3* + CH3*", "values": "as above"}, {"step": "W(CH3)3* → W(CH3)2* + CH3*", "values": "as above"}, {"step": "W(CH3)2* → W(CH2)(CH3)* + H*", "values": "as above"}, {"step": "W(CH2)(CH3)* → W(CH3)* + CH2*", "values": "as above"}, {"step": "W(CH3)* → W(CH2)* + H*", "rev-vdW-DF2": [-0.41, 0.39, 8.5, 9.0, 9.4], "r²SCAN+rVV10": [-0.53, 0.47, 7.7, 8.3, 8.8], "optB88-vdW": [-0.24, 0.49, 7.5, 8.1, 8.6], "RPBE": [0.02, 0.7, 5.2, 6.3, 7.1], "bonds_at_the_saddle": "C–H 1.56 Å", "log10_prefactor": 12.5}, {"step": "W(CH2)* → W* + CH2*", "rev-vdW-DF2": [-0.39, 0.22, 10.5, 10.8, 11.1], "r²SCAN+rVV10": [-0.41, 0.2, 10.6, 11.0, 11.2], "optB88-vdW": [-0.41, 0.21, 10.5, 10.9, 11.2], "RPBE": [-0.43, 0.22, 10.4, 10.8, 11.1], "bonds_at_the_saddle": "W–C 3.13 Å", "log10_prefactor": 12.8}, {"step": "CH3* → CH2* + H*", "times": "4", "values": "as above"}, {"step": "CH2* → CH* + H*", "times": "6", "values": "as above"}, {"step": "CH* → C* + H*", "times": "6", "values": "as above"}, {"step": "2 C* → C2*", "times": "3", "values": "as above"}, {"step": "2 H* → H2*", "times": "9", "rev-vdW-DF2": [1.03, 1.07, 2.5, 4.6, 6.0], "r²SCAN+rVV10": [1.21, 1.23, 0.6, 3.0, 4.8], "optB88-vdW": [1.0, 1.05, 2.8, 4.7, 6.1], "RPBE": [1.01, 1.06, 2.7, 4.7, 6.1], "bonds_at_the_saddle": "H–H 1.05 Å", "log10_prefactor": 14.0}, {"step": "H2* → H2(g)", "times": "9", "rev-vdW-DF2": [0.43, 0.43, 10.3, 11.0, 11.5], "r²SCAN+rVV10": [0.58, 0.58, 8.8, 9.7, 10.4], "optB88-vdW": [0.37, 0.37, 11.0, 11.5, 11.9], "RPBE": [0.25, 0.25, 12.2, 12.6, 12.8], "log10_prefactor": 14.8}, {"step": "W* → W(s)", "values": "as above"}]}, "by_thermodynamics": {"about": "Each reactant's most favourable overall reaction by itself or with the film, whatever its rate, among the calculated solids and this network's gases, by rev-vdW-DF2's free energy at 300 °C.", "W(CH3)6": {"reaction": "5 W(s) + W(CH3)6(g) → 6 WC(s) + 9 H2(g)", "electronic energy, and free energy at 200, 300 and 400 °C with each gas at 1 bar, in eV": {"rev-vdW-DF2": [-3.92, -9.65, -10.49, -11.33], "r²SCAN+rVV10": [-2.99, -8.71, -9.55, -10.39], "optB88-vdW": [-3.48, -9.2, -10.04, -10.88], "RPBE": [-1.57, -7.3, -8.13, -8.98]}, "agreement": "The functionals agree on the sign at 300 °C, where they differ by up to 2.36 eV, or 25% of its mean size."}, "NH3": {"reaction": "2 W(s) + NH3(g) → W2N(s) + 3/2 H2(g)", "electronic energy, and free energy at 200, 300 and 400 °C with each gas at 1 bar, in eV": {"rev-vdW-DF2": [0.04, -0.4, -0.43, -0.46], "r²SCAN+rVV10": [0.22, -0.22, -0.25, -0.29], "optB88-vdW": [-0.04, -0.48, -0.51, -0.54], "RPBE": [0.71, 0.27, 0.24, 0.21]}, "agreement": "The functionals disagree on the sign at 300 °C, where they differ by up to 0.75 eV, or 210% of its mean size."}}, "decomposition_in_the_gas": {"method": "Single points in Gaussian bases in our DFT code, on PBE0-D3(BJ) structures, for the single steps that a search with the learned potential OrbMol-v2 found likeliest. Saddles have transition-state theory's rates, and bonds that break without one a ceiling, from rejoining at every collision. The rates are for 10 Pa of the vapour in 100 Pa of N2, and are forward ones alone, so less is lost where the products rejoin. Surfaces, chains and routes of several steps aren't counted, and can be far faster. Against 5 measured rates of silanes' and aluminium alkyls' eliminations at high pressure, the rates were off by a mean factor of 18.1 in ωB97M-V, 19.8 in PBE0-D3(BJ) and 86.0 in r²SCAN-D4. As free-energy barriers, in ωB97M-V, 8 differences between them of over 0.2 eV (0.68 on average) were 29% off, and 100% had the right sign. So ωB97M-V missed our pass mark (tenfold, with differences under 50% off and 85% right in sign). No transition metal's rate was checked, nor the slowing at low pressure. These rates aren't in the simulation.", "W(CH3)6": {"fastest_at_400_°C": "W(CH3)6 → W(CH3)5 + CH3", "log10 of a ceiling on the calculated channels' forward rate per second at 200, 300 and 400 °C": {"ωB97M-V": [3.1, 5.5, 6.3], "PBE0-D3(BJ)": [3.7, 5.7, 6.4], "r²SCAN-D4": [4.3, 5.9, 6.5], "ωB97M(2)": [1.8, 4.8, 6.1], "CCSD(T)": [2.6, 5.3, 6.2]}}, "NH3": {"fastest_at_400_°C": "NH3 → NH2 + H", "log10 of a ceiling on the calculated channels' forward rate per second at 200, 300 and 400 °C": {"ωB97M-V": [-38.2, -29.6, -23.6], "PBE0-D3(BJ)": [-36.8, -28.6, -22.7], "r²SCAN-D4": [-36.3, -28.1, -22.3], "ωB97M(2)": [-38.4, -29.8, -23.8], "CCSD(T)": [-37.9, -29.4, -23.5]}}}}, "simulated_growth": {"about": "Simulated every 25 °C. Growth is the metal's atoms a nm² in the last cycle, and counts from 0.15. It's unlimited, as in chemical vapour deposition, if it's over 30 or if a dose of the precursor by itself still deposits over a quarter as much after 200 to 1,900 s of it, on the shared steps, which lack any traps or routes that this cycle's add. That deposit may then still be changing, by tenfold or more. What one reactant deposits otherwise is named at about that share, and etching is a net loss of the metal. Such rates assume an endless supply of gas. Self-limited growth needn't be saturated, since the cycle may clear the residues that stop a reactant by itself. A window is where growth is self-limited, the metal's share of the deposit is within 9 at.% of the film's, the precursor doesn't go on depositing with its residues, and no foreign solid is named. One is named only if it's favoured at the end of every dose (in unlimited growth, of the precursor's), among the elements and the incomplete set of compounds, nearly all binary, that were calculated. The face also has to hold over one atom a nm² of each of its foreign elements, even if only in whole ligands, so a solid may be favoured within a window too. Of several, the one that gains most for each of its atoms is named, though another may be more stable. All four functionals put every checked deposition from a halide, a carbonyl or RuO4 too far uphill, by about half of its enthalpy's mean size, so a lack of growth, or etching, may be false even where they agree.", "doubt": "The precursor's carbon has no sink in the model's main runs, so any that stays shuts the face, and limits the growth by assumption. A lack of deposition by the precursor alone, or a window's upper end, is therefore no sign that it's stable. In the other limit, if its carbon can also become graphite with no barrier, which may be too easy, the precursor alone first goes on depositing at 100 °C in rev-vdW-DF2. Only bare C atoms and chains become graphite, so any other fragments can jam the face, and delay that by over 100 K. Near or below the simulated amounts of NH* and N*, DFT's layers rebuild the face or react, so their saturation is unsure, and a real face may go on reacting.", "rev-vdW-DF2": {"outcomes": {"50 to 250 °C": "no growth of W, with solid C favoured", "275 to 650 °C": "no growth of W, with solid WC favoured"}, "°C": [100, 150, 200, 250, 300, 350, 400], "W in a cycle": [0, 0, 0, 0, 0, 0, 0], "W from the precursor alone, with no sink for its carbon": [0, 0, 0, 0, 0, 0, 0], "W from the precursor alone, if its residues can form solids, and its carbon graphite, with no barrier": [0.99, 6.3, 6.4, 5.9, 5.5, 5.4, 5.5], "C left in broken ligands by its first dose": [14, 14, 13, 13, 14, 14, 14], "at_400_°C_where_the_cycles_give_no_growth": {"left_on_each_nm2": {"N*": 8.2, "C2*": 7.0, "C*": 0.064}, "most_limiting_step": "NH3* + N* → NH2* + NH*, in the dose and purge of NH3. Its barrier on the bare face is 0.54 eV. Made ten times faster both ways, it raises the growth a few cycles later from 0.005 to 0.021, the most of 25 tried that pile up no residue. Over the last 20 of 200 more cycles the mean growth is 0.021 with that haste, and 0.005 without."}}, "r²SCAN+rVV10": {"outcomes": {"50 to 300 °C": "no growth of W, with solid C favoured", "325 to 650 °C": "no growth of W, with solid WC favoured"}, "°C": [100, 150, 200, 250, 300, 350, 400], "W in a cycle": [0, 0, 0, 0, 0, 0, 0], "W from the precursor alone, with no sink for its carbon": [0, 0, 0, 0, 0, 0, 0], "W from the precursor alone, if its residues can form solids, and its carbon graphite, with no barrier": [0.026, 2.0, 8.6, 8.2, 7.7, 7.4, 7.4], "C left in broken ligands by its first dose": [14, 14, 14, 14, 14, 14, 14], "at_400_°C_where_the_cycles_give_no_growth": {"left_on_each_nm2": {"N*": 9.7, "C2*": 7.0, "CN*": 0.05}, "most_limiting_step": "C* + N* → CN*, in the dose and purge of NH3. Its barrier on the bare face is 2.32 eV. Made ten times faster both ways, it raises the growth a few cycles later from 0.00042 to 0.0013, the most of 21 tried that pile up no residue. Over the last 20 of 200 more cycles the mean growth is 0.0012 with that haste, and 0.00042 without."}}, "optB88-vdW": {"outcomes": {"50 to 400 °C": "no growth of W, with solid C favoured", "425 to 650 °C": "no growth of W, with solid WC favoured"}, "°C": [100, 150, 200, 250, 300, 350, 400], "W in a cycle": [0, 0, 0, 0, 0, 0, 0.009], "W from the precursor alone, with no sink for its carbon": [0, 0, 0, 0, 0, 0, 0], "W from the precursor alone, if its residues can form solids, and its carbon graphite, with no barrier": [0.73, 4.9, 5.8, 5.2, 4.7, 4.4, 4.3], "C left in broken ligands by its first dose": [13, 14, 13, 13, 14, 14, 14], "at_400_°C_where_the_cycles_give_no_growth": {"left_on_each_nm2": {"N*": 8.2, "C2*": 6.9, "C*": 0.14}, "most_limiting_step": "NH3* + N* → NH2* + NH*, in the dose and purge of NH3. Its barrier on the bare face is 0.56 eV. Made ten times faster both ways, it raises the growth a few cycles later from 0.009 to 0.049, the most of 27 tried that pile up no residue. Over the last 20 of 200 more cycles the mean growth is 0.049 with that haste, and 0.009 without."}}, "RPBE": {"outcomes": {"50 to 650 °C": "no growth of W"}, "°C": [100, 150, 200, 250, 300, 350, 400], "W in a cycle": [0, 0, 0, 0, 0, 0, 0], "W from the precursor alone, with no sink for its carbon": [0, 0, 0, 0, 0, 0, 0], "W from the precursor alone, if its residues can form solids, and its carbon graphite, with no barrier": [0, 0, 0, 0, 0, 0, 0], "C left in broken ligands by its first dose": [0, 0, 0, 0, 0, 0, 0.0089], "at_400_°C_where_the_cycles_give_no_growth": {"left_on_each_nm2": {"N*": 7.5, "CN*": 0.35, "C2*": 0.16, "C*": 0.1}, "most_limiting_step": "The face is still slowly filling with C, of which the doses remove less than they bring."}}, "rev-vdW-DF2, if every adsorbate crowds every other": {"50 to 75 °C": "no growth of W, with solid WC favoured", "100 to 400 °C": "no growth of W, with solid C favoured", "425 to 650 °C": "no growth of W, with solid WC favoured"}}, "one_simulated_cycle": {"about": "Cycle 5 of rev-vdW-DF2's simulation at 400 °C, on each nm². Only the largest amounts are given.", "doses": [{"dose": "W(CH3)6", "gases_given_off_less_taken_up": {"N2(g)": 0.15, "H2(g)": 0.045}, "left_after_its_purge": {"N*": 7.9, "C2*": 7.0}}, {"dose": "NH3", "gases_given_off_less_taken_up": {"H2(g)": 57, "NH3(g)": -38, "N2(g)": 19, "HCN(g)": 0.03}, "left_after_its_purge": {"N*": 8.2, "C2*": 7.0, "C*": 0.064}}]}, "simulated_window_up_to_400_°C": {"rev-vdW-DF2": "none", "r²SCAN+rVV10": "none", "optB88-vdW": "none", "RPBE": "none", "agreement": "No functional has one.", "rev-vdW-DF2, if every adsorbate crowds every other": "none"}}